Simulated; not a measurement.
{"formula": "Zr4Zn2N", "space_group": "Fd-3m", "property": "vacancy", "of": {"defect": "Zr vacancy", "site": ["Zr", "16c", 0, 0, 0], "charge": 0}, "method": {"name": "r²SCAN supercell, relaxed in a fixed cell", "program": "dft", "known_error": "In 25 pure metals the vacancy's energy was 0.3 eV from the measured one on average and up to 1.1 eV off; no alloy or metallic compound was checked, and of magnetic compounds only two oxides, whose O vacancies were 0.3 and 0.9 eV too high."}, "notes": ["It is in a supercell of 56 atoms that repeats every 8.8 Å.", "In the compound the chemical potential of Zr is at most its element's, and wherever it is lower, the vacancy costs less by as much.", "An element's sites are numbered in the order in which the structure lists them."], "values": {"formation_energy_with_its_atom_put_in_its_element_eV": 1.52, "the_same_with_no_atom_moved_eV": 2.26, "element_as": "ω-Zr (space group P6/mmm, lower in r²SCAN than its usual form)", "change_of_net_moment_muB": 0.0}, "structure": {"origin_choice": 2, "cell": {"a": 12.442}, "sites": [["Zr", "16c", 0, 0, 0], ["Zr", "48f", 0.4432, 0.125, 0.125], ["Zn", "32e", 0.2132, 0.2132, 0.2132], ["N", "16d", 0.5, 0.5, 0.5]], "relaxed_in": "r²SCAN", "starting_structure": "a calculated one from the Alexandria database"}, "ground_state": {"method": "r²SCAN", "program": "dft", "energy_above_hull_meV_per_atom": 28, "magnetic_order": "none"}, "notes_on_the_results": {"notes": ["Of the sites that DFT relaxed, the cheapest is Zr1.", "Relaxing moves the nearest atoms: 6 Zn by 0.30 Å inwards on average; 6 Zr by 0.03 Å outwards.", "A learned potential (PET-OMat) gave DFT its first guess, and found no other low minimum by pushing the atoms around this vacancy. From the undistorted crystal, DFT reached the same energy. A further site was relaxed only with that potential, which puts Zr2 higher, though it can misrank them."]}, "run_times": {"this_property": ["The learned potential PET-OMat, relaxations of a supercell with a vacancy (55 atoms, 2 defect positions): 35 s on 16 vCPUs (AMD EPYC).", "r²SCAN relaxation in a fixed cell, 3 runs (25 k-points): from 18 s (55 atoms, 4 steps) to 65 s (56 atoms, 4 steps) on 16 vCPUs, summing to 2.1 min.", "r²SCAN single point, 6 runs (55 atoms): from 38 s (25 k-points) to 2.5 min (25 k-points, spin-polarised) on 16 vCPUs (Intel Xeon), summing to 10 min.", "r²SCAN single point, 2 runs (28 atoms): 17 s (50 k-points) and 2.0 min (400 k-points) on 4 vCPUs (Intel Xeon).", "Together these used 3.5 vCPU-hours.", "Its runs, timed or not, include those on the perfect crystal, but not any shared ones behind its element's energy."]}}